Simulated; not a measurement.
{"formula": "TiVO3", "space_group": "R-3", "property": "electric field gradients and quadrupole couplings", "method": {"name": "r²SCAN+U (U = 1.4 eV on Ti and 1 eV on V)", "program": "dft", "known_error": "In our tests on 74 crystals, none a known magnet or with a U, 83 quadrupole couplings lay typically 10% from the measured ones, but small ones can be far off, and in four salts with nearly degenerate d orbitals Fe's Mössbauer splittings were mostly 1.6 to 3 times too large."}, "notes": ["The gradients are for atoms at rest. Vzz is the tensor's principal value of largest size. A coupling is the size of eQVzz/h, for the isotope's tabulated quadrupole moment Q (Stone, IAEA, INDC(NDS)-0833, 2021).", "The gradients are those of the magnetic state, whose order, uneven filling of the orbitals or slight distortion can give a site a gradient or an asymmetry that the structure's symmetry forbids. Where it makes a site's atoms differ, the largest is given. An NQR line leaves out the hyperfine field of that order, which would split it.", "The remaining notes are on the crystal's structure and ground state.", "In our tests on oxides, the gap in r²SCAN with a U missed measured ones by 0.5 eV on average, and was about as often too wide as too narrow.", "r²SCAN+U can choose the wrong magnetic order, or give one to a crystal that really has none."], "structure": {"cell": {"a": 5.081, "c": 14.08}, "sites": [["Ti", "6c", 0, 0, 0.1466], ["V", "6c", 0, 0, 0.3465], ["O", "18f", 0.0177, 0.3162, 0.7542]], "relaxed_in": "r²SCAN+U (U = 1.4 eV on Ti and 1 eV on V)", "starting_structure": "a calculated one from the Materials Project"}, "values": {"sites": {"Ti": {"Vzz_1e21_V_per_m2": 1.81, "asymmetry": 0.0, "isotope": "49Ti", "quadrupole_coupling_size_MHz": 10.8, "highest_NQR_line_MHz": 2.32}, "V": {"Vzz_1e21_V_per_m2": 0.61, "asymmetry": 0.0, "Vzz_axis": "along c", "isotope": "51V", "quadrupole_coupling_size_MHz": 0.767, "highest_NQR_line_MHz": 0.164}, "O": {"Vzz_1e21_V_per_m2": -2.6, "asymmetry": 0.46, "isotope": "17O", "quadrupole_coupling_size_MHz": 1.61, "highest_NQR_line_MHz": 0.465}}}, "ground_state": {"method": "r²SCAN+U", "program": "dft", "energy_above_hull_meV_per_atom": 0, "magnetic_order": "antiferromagnetic"}, "notes_on_the_results": {"notes": ["By Löwdin's projections, V's d orbitals hold 3.54 electrons, and dxy + dx²−y² − (dxz + dyz)/2 − dz² is +0.06, with z along the axis of Vzz. These counts move charge from anions to cations, so they compare only between sites with like neighbours, and to about 0.03 electron. A positive imbalance makes Vzz more positive, but uneven p orbitals, which aren't counted, often outweigh it."]}, "run_times": {"this_property": ["r²SCAN+U single point with electric field gradients (20 atoms, 242 k-points, spin-polarised): 14 s on 16 vCPUs (AMD EPYC).", "r²SCAN+U single point (20 atoms, 242 k-points, spin-polarised): 22 s on 16 vCPUs (AMD EPYC).", "Together these used 9.6 vCPU-minutes."]}}